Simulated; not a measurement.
{"material": "amorphous In₀.₆Ga₀.₄O₁.₅ on GaN", "family": "amorphous insulators on GaN and silicon carbide", "design": {"channel": "GaN", "host": "In", "guest": "Ga", "share": 0.4, "nitrogen": 0}, "what": "one periodic stack of amorphous In₀.₆Ga₀.₄O₁.₅ and GaN(0001), with two interfaces", "formula": "Ga140In30H18N120O84", "method": "Quenched from the melt with the learned potential PET-MAD, and partly relaxed in r²SCAN with the channel's inner planes held. The barriers use this stack's line-up, HSE06 edges for the channel, and dielectric-dependent PBE0 edges for the vibrating glass. The channel is two mirrored halves, whose backs are capped with hydrogen and face each other across a gap.", "check_against_measurements": {"summary": "Barriers for holes were compared with 18 photoemission values from three groups, mostly of simple oxides on GaN. A change of insulator within one group's values was 0.63 eV off, against 1.03 eV for predicting no change, but among the metal oxides alone it was hardly better than predicting no change. Barriers for electrons failed the same check (1.6 eV off, no better than no change), and oxynitrides, the interface's own dipole and the other properties are unchecked.", "properties": {"barrier for holes": {"bar": "missed, with an error in a change of 0.63 eV, where 0.5 was allowed and predicting no change gives 1.03", "least_change_taken_as_resolved": "0.65 eV"}}, "failed": {"barrier for electrons": "an error in a change of 1.63 eV, against a bar of 0.50 and 1.60 for predicting no change"}}, "known_limit": "Against 12 measured cases on GaN and SiC, ten of this method's conduction edges were within about 0.8 eV, as often high as low. MgO's was about 3 eV too low, and that of an oxide of Al and Ti 1.5 eV too high. So a change in the barrier for electrons between insulators was no better than predicting none.", "caveats": ["By our own rule, a cell is partly crystallised if its cations' strongest Bragg peak is over half a perfect crystal's. Glassy ones have 0.15 to 0.4 of it, and some lie between.", "The hybrid's gaps of these glasses can miss those of real films by about 2 eV either way. Silica's is 9.9 eV against a measured 8.9 (Afanas'ev and Stesmans, 2000), and MgO's barriers on GaN are 2.3 eV for holes and 0.1 for electrons, against a measured 1.2 and 2.8 (Supardan and colleagues, 2019)."], "quench_ps": 13.8, "partly_crystallised": false, "strongest_bragg_peak_of_the_cations": 0.221, "barriers_ev": {"electrons": -1.267, "holes": 1.279}, "r2scan_gap_at_one_k_point_ev": 1.634, "largest_force_left_ev_angstrom": 0.152, "structure_from_learned_potential": {"lattice_angstrom": [[9.567, 5.524, 0.0], [-9.567, 5.524, 0.0], [0.0, 0.0, 47.336]], "sites_fractional": [["Ga", 0.0026, 0.5003, 0.5943], ["Ga", 0.1661, 0.8321, 0.5921], ["Ga", 0.9988, 0.9979, 0.5928], ["Ga", 0.1669, 0.3327, 0.5932], ["Ga", 0.3329, 0.6651, 0.5914], ["Ga", 0.3339, 0.1648, 0.5932], ["Ga", 0.5002, 0.4985, 0.593], ["Ga", 0.6699, 0.8337, 0.5934], ["Ga", 0.5024, 0.0002, 0.5908], ["Ga", 0.6692, 0.3322, 0.5922], ["Ga", 0.8334, 0.6644, 0.5933], ["Ga", 0.8377, 0.1642, 0.5931], ["N", 0.1673, 0.6669, 0.5786], ["N", 0.3338, 0.9994, 0.5788], ["N", 0.1663, 0.1646, 0.5797], ["N", 0.334, 0.4983, 0.5791], ["N", 0.5026, 0.8319, 0.579], ["N", 0.5012, 0.332, 0.5795], ["N", 0.6669, 0.6648, 0.5796], ["N", 0.8349, 0.998, 0.5785], ["N", 0.671, 0.1667, 0.579], ["N", 0.8345, 0.4994, 0.5793], ["N", 0.999, 0.8318, 0.5795], ["N", 0.0014, 0.3327, 0.5795], ["Ga", 0.1662, 0.6664, 0.5379], ["Ga", 0.3331, 0.0, 0.5379], ["Ga", 0.1665, 0.1664, 0.5384], ["Ga", 0.3334, 0.4994, 0.538], ["Ga", 0.5007, 0.8329, 0.5379], ["Ga", 0.5002, 0.3332, 0.5382], ["Ga", 0.6668, 0.6665, 0.5384], ["Ga", 0.8335, 0.9998, 0.5379], ["Ga", 0.6679, 0.1671, 0.5379], ["Ga", 0.834, 0.5002, 0.5383], ["Ga", 0.9996, 0.8331, 0.5382], ["Ga", 0.0001, 0.3335, 0.5385], ["N", 0.0, 0.5, 0.5243], ["N", 0.1667, 0.8333, 0.5243], ["N", 0.0, 0.0, 0.5243], ["N", 0.1667, 0.3333, 0.5243], ["N", 0.3333, 0.6667, 0.5243], ["N", 0.3333, 0.1667, 0.5243], ["N", 0.5, 0.5, 0.5243], ["N", 0.6667, 0.8333, 0.5243], ["N", 0.5, 0.0, 0.5243], ["N", 0.6667, 0.3333, 0.5243], ["N", 0.8333, 0.6667, 0.5243], ["N", 0.8333, 0.1667, 0.5243], ["Ga", 0.0, 0.5, 0.483], ["Ga", 0.1667, 0.8333, 0.483], ["Ga", 0.0, 0.0, 0.483], ["Ga", 0.1667, 0.3333, 0.483], ["Ga", 0.3333, 0.6667, 0.483], ["Ga", 0.3333, 0.1667, 0.483], ["Ga", 0.5, 0.5, 0.483], ["Ga", 0.6667, 0.8333, 0.483], ["Ga", 0.5, 0.0, 0.483], ["Ga", 0.6667, 0.3333, 0.483], ["Ga", 0.8333, 0.6667, 0.483], ["Ga", 0.8333, 0.1667, 0.483], ["N", 0.1667, 0.6667, 0.4695], ["N", 0.3333, 1.0, 0.4695], ["N", 0.1667, 0.1667, 0.4695], ["N", 0.3333, 0.5, 0.4695], ["N", 0.5, 0.8333, 0.4695], ["N", 0.5, 0.3333, 0.4695], ["N", 0.6667, 0.6667, 0.4695], ["N", 0.8333, 1.0, 0.4695], ["N", 0.6667, 0.1667, 0.4695], ["N", 0.8333, 0.5, 0.4695], ["N", 0.0, 0.8333, 0.4695], ["N", 1.0, 0.3333, 0.4695], ["Ga", 0.1667, 0.6667, 0.4281], ["Ga", 0.3333, 1.0, 0.4281], ["Ga", 0.1667, 0.1667, 0.4281], ["Ga", 0.3333, 0.5, 0.4281], ["Ga", 0.5, 0.8333, 0.4281], ["Ga", 0.5, 0.3333, 0.4281], ["Ga", 0.6667, 0.6667, 0.4281], ["Ga", 0.8333, 1.0, 0.4281], ["Ga", 0.6667, 0.1667, 0.4281], ["Ga", 0.8333, 0.5, 0.4281], ["Ga", 0.0, 0.8333, 0.4281], ["Ga", 1.0, 0.3333, 0.4281], ["N", 0.0, 0.5, 0.4146], ["N", 0.1667, 0.8333, 0.4146], ["N", 0.0, 0.0, 0.4146], ["N", 0.1667, 0.3333, 0.4146], ["N", 0.3333, 0.6667, 0.4146], ["N", 0.3333, 0.1667, 0.4146], ["N", 0.5, 0.5, 0.4146], ["N", 0.6667, 0.8333, 0.4146], ["N", 0.5, 0.0, 0.4146], ["N", 0.6667, 0.3333, 0.4146], ["N", 0.8333, 0.6667, 0.4146], ["N", 0.8333, 0.1667, 0.4146], ["Ga", 0.0, 0.5, 0.3733], ["Ga", 0.1667, 0.8333, 0.3733], ["Ga", 0.0, 0.0, 0.3733], ["Ga", 0.1667, 0.3333, 0.3733], ["Ga", 0.3333, 0.6667, 0.3733], ["Ga", 0.3333, 0.1667, 0.3733], ["Ga", 0.5, 0.5, 0.3733], ["Ga", 0.6667, 0.8333, 0.3733], ["Ga", 0.5, 0.0, 0.3733], ["Ga", 0.6667, 0.3333, 0.3733], ["Ga", 0.8333, 0.6667, 0.3733], ["Ga", 0.8333, 0.1667, 0.3733], ["N", 0.1667, 0.6667, 0.3597], ["N", 0.3333, 1.0, 0.3597], ["N", 0.1667, 0.1667, 0.3597], ["N", 0.3333, 0.5, 0.3597], ["N", 0.5, 0.8333, 0.3597], ["N", 0.5, 0.3333, 0.3597], ["N", 0.6667, 0.6667, 0.3597], ["N", 0.8333, 1.0, 0.3597], ["N", 0.6667, 0.1667, 0.3597], ["N", 0.8333, 0.5, 0.3597], ["N", 0.0, 0.8333, 0.3597], ["N", 1.0, 0.3333, 0.3597], ["H", 0.3333, 1.0, 0.3382], ["H", 0.1667, 0.1667, 0.3382], ["H", 0.3333, 0.5, 0.3382], ["H", 0.5, 0.8333, 0.3382], ["H", 0.6667, 0.6667, 0.3382], ["H", 0.6667, 0.1667, 0.3382], ["H", 0.8333, 0.5, 0.3382], ["H", 0.0, 0.8333, 0.3382], ["H", 1.0, 0.3333, 0.3382], ["Ga", 0.0005, 0.4991, 0.9987], ["Ga", 0.1722, 0.8318, 0.9987], ["Ga", 0.0064, 0.9988, 0.9988], ["Ga", 0.1665, 0.3325, 0.9992], ["Ga", 0.3332, 0.6648, 0.9985], ["Ga", 0.3374, 0.1685, 0.999], ["Ga", 0.503, 0.5002, 0.0017], ["Ga", 0.6747, 0.8317, 0.9992], ["Ga", 0.5046, 0.0002, 0.9994], ["Ga", 0.6695, 0.3302, 0.0046], ["Ga", 0.8401, 0.6703, 0.0019], ["Ga", 0.8386, 0.1669, 0.0001], ["N", 0.1691, 0.6654, 0.0133], ["N", 0.3384, 0.0014, 0.0125], ["N", 0.1695, 0.1667, 0.0131], ["N", 0.3344, 0.4994, 0.0128], ["N", 0.5037, 0.8317, 0.0121], ["N", 0.501, 0.3319, 0.0147], ["N", 0.6699, 0.6661, 0.0145], ["N", 0.8396, 0.0001, 0.0129], ["N", 0.6706, 0.1627, 0.0144], ["N", 0.8362, 0.5011, 0.0146], ["N", 0.0076, 0.8353, 0.0136], ["N", 0.0021, 0.3335, 0.0136], ["Ga", 0.167, 0.6665, 0.0542], ["Ga", 0.334, 0.0003, 0.0541], ["Ga", 0.1669, 0.1667, 0.0542], ["Ga", 0.3329, 0.5, 0.0544], ["Ga", 0.5004, 0.8327, 0.0539], ["Ga", 0.499, 0.3327, 0.0554], ["Ga", 0.6671, 0.6669, 0.0552], ["Ga", 0.8344, 1.0, 0.0543], ["Ga", 0.6671, 0.165, 0.0554], ["Ga", 0.8349, 0.5009, 0.0553], ["Ga", 0.0017, 0.8343, 0.0547], ["Ga", 0.0005, 0.3337, 0.0545], ["N", 0.0, 0.5, 0.0684], ["N", 0.1667, 0.8333, 0.0684], ["N", 0.0, 0.0, 0.0684], ["N", 0.1667, 0.3333, 0.0684], ["N", 0.3333, 0.6667, 0.0684], ["N", 0.3333, 0.1667, 0.0684], ["N", 0.5, 0.5, 0.0684], ["N", 0.6667, 0.8333, 0.0684], ["N", 0.5, 0.0, 0.0684], ["N", 0.6667, 0.3333, 0.0684], ["N", 0.8333, 0.6667, 0.0684], ["N", 0.8333, 0.1667, 0.0684], ["Ga", 0.0, 0.5, 0.1097], ["Ga", 0.1667, 0.8333, 0.1097], ["Ga", 0.0, 0.0, 0.1097], ["Ga", 0.1667, 0.3333, 0.1097], ["Ga", 0.3333, 0.6667, 0.1097], ["Ga", 0.3333, 0.1667, 0.1097], ["Ga", 0.5, 0.5, 0.1097], ["Ga", 0.6667, 0.8333, 0.1097], ["Ga", 0.5, 0.0, 0.1097], ["Ga", 0.6667, 0.3333, 0.1097], ["Ga", 0.8333, 0.6667, 0.1097], ["Ga", 0.8333, 0.1667, 0.1097], ["N", 0.1667, 0.6667, 0.1233], ["N", 0.3333, 1.0, 0.1233], ["N", 0.1667, 0.1667, 0.1233], ["N", 0.3333, 0.5, 0.1233], ["N", 0.5, 0.8333, 0.1233], ["N", 0.5, 0.3333, 0.1233], ["N", 0.6667, 0.6667, 0.1233], ["N", 0.8333, 1.0, 0.1233], ["N", 0.6667, 0.1667, 0.1233], ["N", 0.8333, 0.5, 0.1233], ["N", 0.0, 0.8333, 0.1233], ["N", 1.0, 0.3333, 0.1233], ["Ga", 0.1667, 0.6667, 0.1646], ["Ga", 0.3333, 1.0, 0.1646], ["Ga", 0.1667, 0.1667, 0.1646], ["Ga", 0.3333, 0.5, 0.1646], ["Ga", 0.5, 0.8333, 0.1646], ["Ga", 0.5, 0.3333, 0.1646], ["Ga", 0.6667, 0.6667, 0.1646], ["Ga", 0.8333, 1.0, 0.1646], ["Ga", 0.6667, 0.1667, 0.1646], ["Ga", 0.8333, 0.5, 0.1646], ["Ga", 0.0, 0.8333, 0.1646], ["Ga", 1.0, 0.3333, 0.1646], ["N", 0.0, 0.5, 0.1781], ["N", 0.1667, 0.8333, 0.1781], ["N", 0.0, 0.0, 0.1781], ["N", 0.1667, 0.3333, 0.1781], ["N", 0.3333, 0.6667, 0.1781], ["N", 0.3333, 0.1667, 0.1781], ["N", 0.5, 0.5, 0.1781], ["N", 0.6667, 0.8333, 0.1781], ["N", 0.5, 0.0, 0.1781], ["N", 0.6667, 0.3333, 0.1781], ["N", 0.8333, 0.6667, 0.1781], ["N", 0.8333, 0.1667, 0.1781], ["Ga", 0.0, 0.5, 0.2195], ["Ga", 0.1667, 0.8333, 0.2195], ["Ga", 0.0, 0.0, 0.2195], ["Ga", 0.1667, 0.3333, 0.2195], ["Ga", 0.3333, 0.6667, 0.2195], ["Ga", 0.3333, 0.1667, 0.2195], ["Ga", 0.5, 0.5, 0.2195], ["Ga", 0.6667, 0.8333, 0.2195], ["Ga", 0.5, 0.0, 0.2195], ["Ga", 0.6667, 0.3333, 0.2195], ["Ga", 0.8333, 0.6667, 0.2195], ["Ga", 0.8333, 0.1667, 0.2195], ["N", 0.1667, 0.6667, 0.233], ["N", 0.3333, 1.0, 0.233], ["N", 0.1667, 0.1667, 0.233], ["N", 0.3333, 0.5, 0.233], ["N", 0.5, 0.8333, 0.233], ["N", 0.5, 0.3333, 0.233], ["N", 0.6667, 0.6667, 0.233], ["N", 0.8333, 1.0, 0.233], ["N", 0.6667, 0.1667, 0.233], ["N", 0.8333, 0.5, 0.233], ["N", 0.0, 0.8333, 0.233], ["N", 1.0, 0.3333, 0.233], ["H", 0.3333, 1.0, 0.2545], ["H", 0.1667, 0.1667, 0.2545], ["H", 0.3333, 0.5, 0.2545], ["H", 0.5, 0.8333, 0.2545], ["H", 0.6667, 0.6667, 0.2545], ["H", 0.6667, 0.1667, 0.2545], ["H", 0.8333, 0.5, 0.2545], ["H", 0.0, 0.8333, 0.2545], ["H", 1.0, 0.3333, 0.2545], ["O", 0.7006, 0.7186, 0.8968], ["O", 0.1609, 0.3255, 0.9602], ["O", 0.9822, 0.6665, 0.6863], ["O", 0.6988, 0.0366, 0.8638], ["O", 0.9982, 0.1323, 0.6822], ["O", 0.4757, 0.65, 0.6773], ["O", 0.3364, 0.1534, 0.7921], ["Ga", 0.4761, 0.1654, 0.7673], ["In", 0.2097, 0.003, 0.935], ["O", 0.8541, 0.9884, 0.9109], ["In", 0.3565, 0.49, 0.8201], ["O", 0.1971, 0.0198, 0.8483], ["Ga", 0.781, 0.4038, 0.896], ["O", 0.3527, 0.0247, 0.9024], ["O", 0.6201, 0.6238, 0.7301], ["O", 0.8302, 0.1356, 0.6314], ["Ga", 0.3602, 0.1651, 0.8322], ["O", 0.02, 0.5572, 0.7816], ["O", 0.6842, 0.4386, 0.8671], ["In", 0.1886, 0.8615, 0.8778], ["In", 0.4444, 0.641, 0.7193], ["Ga", 0.0447, 0.4912, 0.8632], ["In", 0.9727, 0.2875, 0.7036], ["In", 0.0003, 0.9764, 0.8321], ["O", 0.9965, 0.9956, 0.633], ["In", 0.3353, 0.036, 0.707], ["O", 0.4646, 0.2559, 0.7325], ["In", 0.6701, 0.1456, 0.6536], ["O", 0.3723, 0.8807, 0.8575], ["O", 0.8425, 0.8309, 0.6805], ["O", 0.8371, 0.6623, 0.6329], ["O", 0.6914, 0.9945, 0.678], ["O", 0.1515, 0.0056, 0.6863], ["O", 0.1711, 0.8435, 0.6313], ["Ga", 0.3873, 0.7298, 0.8781], ["In", 0.2097, 0.2934, 0.8736], ["Ga", 0.6065, 0.5288, 0.8894], ["In", 0.1416, 0.6537, 0.7063], ["Ga", 0.6976, 0.349, 0.8339], ["O", 0.5457, 0.8449, 0.7342], ["O", 0.4191, 0.4421, 0.8987], ["O", 0.8285, 0.6626, 0.9628], ["In", 0.3168, 0.764, 0.8217], ["O", 0.2363, 0.7037, 0.8989], ["O", 0.5458, 0.6234, 0.799], ["Ga", 0.1965, 0.1811, 0.776], ["In", 0.6412, 0.8451, 0.8141], ["O", 0.5166, 0.4869, 0.9626], ["Ga", 0.6862, 0.9985, 0.7163], ["O", 0.8652, 0.3371, 0.8471], ["O", 0.3329, 0.6712, 0.959], ["O", 0.4992, 0.4973, 0.6324], ["O", 0.5118, 0.1666, 0.6809], ["In", 0.8097, 0.4493, 0.771], ["In", 0.8208, 0.6597, 0.7165], ["Ga", 0.8323, 0.9906, 0.6544], ["O", 0.0986, 0.6657, 0.8437], ["O", 0.2635, 0.5899, 0.8008], ["O", 0.1985, 0.4699, 0.861], ["O", 0.169, 0.1925, 0.9122], ["In", 0.9912, 0.1511, 0.9375], ["O", 0.5379, 0.0142, 0.9599], ["O", 0.9848, 0.8587, 0.7344], ["O", 0.18, 0.1536, 0.736], ["In", 0.8725, 0.1068, 0.7695], ["O", 0.15, 0.4814, 0.6909], ["In", 0.1372, 0.644, 0.9372], ["O", 0.5024, 0.0004, 0.6296], ["O", 0.6857, 0.218, 0.9087], ["O", 0.01, 0.8169, 0.806], ["In", 0.3402, 0.8366, 0.649], ["O", 0.0108, 0.5072, 0.6319], ["Ga", 0.0126, 0.013, 0.7127], ["O", 0.6698, 0.325, 0.9654], ["O", 0.6359, 0.2725, 0.7863], ["In", 0.1695, 0.1664, 0.6553], ["In", 0.297, 0.5001, 0.6572], ["Ga", 0.6511, 0.6598, 0.768], ["O", 0.6861, 0.8242, 0.9605], ["O", 0.0206, 0.0424, 0.7867], ["O", 0.8368, 0.1736, 0.9604], ["O", 0.4765, 0.8814, 0.7932], ["O", 0.3371, 0.177, 0.9599], ["O", 0.017, 0.1605, 0.8505], ["In", 0.5195, 0.8264, 0.9429], ["In", 0.6585, 0.6668, 0.6575], ["O", 0.541, 0.8511, 0.8999], ["In", 0.665, 0.2986, 0.7113], ["O", 0.3349, 0.173, 0.632], ["O", 0.3075, 0.8436, 0.6911], ["O", 0.6793, 0.1427, 0.7337], ["O", 0.6984, 0.8371, 0.6316], ["Ga", 0.9341, 0.8448, 0.7727], ["O", 0.6703, 0.3238, 0.6318], ["O", 0.7905, 0.8669, 0.8452], ["O", 0.2062, 0.3354, 0.7908], ["O", 0.0118, 0.9906, 0.9593], ["O", 0.0476, 0.8441, 0.9097], ["O", 0.3576, 0.3259, 0.8423], ["O", 0.8113, 0.6455, 0.7655], ["O", 0.9691, 0.4892, 0.8977], ["O", 0.9889, 0.4963, 0.9609], ["Ga", 0.9838, 0.6409, 0.8124], ["O", 0.329, 0.6654, 0.6303], ["O", 0.8296, 0.475, 0.7278], ["O", 0.7814, 0.0813, 0.8077], ["O", 0.7971, 0.5098, 0.8142], ["O", 0.985, 0.3068, 0.7479], ["O", 0.705, 0.4906, 0.917], ["O", 0.3359, 0.3274, 0.6824], ["Ga", 0.8527, 0.1617, 0.8427], ["In", 0.5342, 0.0646, 0.8798], ["In", 0.0111, 0.8298, 0.6569], ["Ga", 0.6845, 0.1845, 0.9466], ["Ga", 0.3355, 0.3161, 0.7216], ["In", 0.8547, 0.8144, 0.9309], ["O", 0.3746, 0.9919, 0.7486], ["O", 0.8198, 0.3103, 0.681], ["Ga", 0.4127, 0.8505, 0.7566], ["In", 0.8538, 0.4925, 0.6557], ["O", 0.3215, 0.4542, 0.739], ["O", 0.8637, 0.0362, 0.7286], ["In", 0.5021, 0.3294, 0.6554], ["O", 0.2677, 0.6759, 0.7414], ["O", 0.5306, 0.1817, 0.8424], ["O", 0.6797, 0.4933, 0.6793], ["O", 0.1749, 0.3313, 0.6321], ["Ga", 0.6817, 0.4902, 0.9537], ["Ga", 0.7278, 0.8945, 0.8816], ["O", 0.187, 0.8332, 0.9601], ["In", 0.3383, 0.3485, 0.9382], ["O", 0.4585, 0.6991, 0.8452], ["O", 0.7637, 0.854, 0.7771], ["In", 0.1589, 0.4747, 0.7666]]}, "structure_after_r2scan": {"lattice_angstrom": [[9.567, 5.524, 0.0], [-9.567, 5.524, 0.0], [0.0, 0.0, 47.336]], "sites_fractional": [["Ga", 0.0007, 0.5011, 0.5945], ["Ga", 0.1639, 0.8327, 0.5922], ["Ga", 0.997, 0.9987, 0.5926], ["Ga", 0.1653, 0.3333, 0.5928], ["Ga", 0.3314, 0.666, 0.591], ["Ga", 0.3321, 0.1652, 0.5932], ["Ga", 0.4983, 0.4991, 0.5927], ["Ga", 0.6683, 0.8345, 0.593], ["Ga", 0.5009, 0.0007, 0.5908], ["Ga", 0.6673, 0.3328, 0.5921], ["Ga", 0.8315, 0.665, 0.5931], ["Ga", 0.836, 0.1651, 0.5931], ["N", 0.1651, 0.6674, 0.5787], ["N", 0.3321, 0.9998, 0.579], ["N", 0.165, 0.1652, 0.5797], ["N", 0.3324, 0.4989, 0.579], ["N", 0.5013, 0.8329, 0.5789], ["N", 0.4994, 0.3323, 0.5796], ["N", 0.6654, 0.6656, 0.5795], ["N", 0.8336, 0.9992, 0.5786], ["N", 0.6695, 0.1675, 0.5792], ["N", 0.8328, 0.5, 0.5794], ["N", 0.9973, 0.8326, 0.5795], ["N", 0.9996, 0.3337, 0.5796], ["Ga", 0.1659, 0.6664, 0.5379], ["Ga", 0.3329, 0.0001, 0.5378], ["Ga", 0.1664, 0.1665, 0.5382], ["Ga", 0.3332, 0.4996, 0.5378], ["Ga", 0.5006, 0.8331, 0.5378], ["Ga", 0.5, 0.3332, 0.5382], ["Ga", 0.6667, 0.6666, 0.5382], ["Ga", 0.8335, 0.0, 0.5378], ["Ga", 0.6678, 0.1672, 0.5379], ["Ga", 0.8338, 0.5003, 0.5383], ["Ga", 0.9995, 0.8332, 0.5381], ["Ga", 1.0, 0.3337, 0.5384], ["N", 0.0, 0.5, 0.5243], ["N", 0.1667, 0.8333, 0.5243], ["N", 0.0, 0.0, 0.5243], ["N", 0.1667, 0.3333, 0.5243], ["N", 0.3333, 0.6667, 0.5243], ["N", 0.3333, 0.1667, 0.5243], ["N", 0.5, 0.5, 0.5243], ["N", 0.6667, 0.8333, 0.5243], ["N", 0.5, 0.0, 0.5243], ["N", 0.6667, 0.3333, 0.5243], ["N", 0.8333, 0.6667, 0.5243], ["N", 0.8333, 0.1667, 0.5243], ["Ga", 0.0, 0.5, 0.483], ["Ga", 0.1667, 0.8333, 0.483], ["Ga", 0.0, 0.0, 0.483], ["Ga", 0.1667, 0.3333, 0.483], ["Ga", 0.3333, 0.6667, 0.483], ["Ga", 0.3333, 0.1667, 0.483], ["Ga", 0.5, 0.5, 0.483], ["Ga", 0.6667, 0.8333, 0.483], ["Ga", 0.5, 0.0, 0.483], ["Ga", 0.6667, 0.3333, 0.483], ["Ga", 0.8333, 0.6667, 0.483], ["Ga", 0.8333, 0.1667, 0.483], ["N", 0.1667, 0.6667, 0.4695], ["N", 0.3333, 1.0, 0.4695], ["N", 0.1667, 0.1667, 0.4695], ["N", 0.3333, 0.5, 0.4695], ["N", 0.5, 0.8333, 0.4695], ["N", 0.5, 0.3333, 0.4695], ["N", 0.6667, 0.6667, 0.4695], ["N", 0.8333, 1.0, 0.4695], ["N", 0.6667, 0.1667, 0.4695], ["N", 0.8333, 0.5, 0.4695], ["N", 0.0, 0.8333, 0.4695], ["N", 1.0, 0.3333, 0.4695], ["Ga", 0.1667, 0.6667, 0.4281], ["Ga", 0.3333, 1.0, 0.4281], ["Ga", 0.1667, 0.1667, 0.4281], ["Ga", 0.3333, 0.5, 0.4281], ["Ga", 0.5, 0.8333, 0.4281], ["Ga", 0.5, 0.3333, 0.4281], ["Ga", 0.6667, 0.6667, 0.4281], ["Ga", 0.8333, 1.0, 0.4281], ["Ga", 0.6667, 0.1667, 0.4281], ["Ga", 0.8333, 0.5, 0.4281], ["Ga", 0.0, 0.8333, 0.4281], ["Ga", 1.0, 0.3333, 0.4281], ["N", 0.0, 0.5, 0.4146], ["N", 0.1667, 0.8333, 0.4146], ["N", 0.0, 0.0, 0.4146], ["N", 0.1667, 0.3333, 0.4146], ["N", 0.3333, 0.6667, 0.4146], ["N", 0.3333, 0.1667, 0.4146], ["N", 0.5, 0.5, 0.4146], ["N", 0.6667, 0.8333, 0.4146], ["N", 0.5, 0.0, 0.4146], ["N", 0.6667, 0.3333, 0.4146], ["N", 0.8333, 0.6667, 0.4146], ["N", 0.8333, 0.1667, 0.4146], ["Ga", 0.0, 0.5, 0.3733], ["Ga", 0.1667, 0.8333, 0.3733], ["Ga", 0.0, 0.0, 0.3733], ["Ga", 0.1667, 0.3333, 0.3733], ["Ga", 0.3333, 0.6667, 0.3733], ["Ga", 0.3333, 0.1667, 0.3733], ["Ga", 0.5, 0.5, 0.3733], ["Ga", 0.6667, 0.8333, 0.3733], ["Ga", 0.5, 0.0, 0.3733], ["Ga", 0.6667, 0.3333, 0.3733], ["Ga", 0.8333, 0.6667, 0.3733], ["Ga", 0.8333, 0.1667, 0.3733], ["N", 0.1667, 0.6667, 0.3597], ["N", 0.3333, 1.0, 0.3597], ["N", 0.1667, 0.1667, 0.3597], ["N", 0.3333, 0.5, 0.3597], ["N", 0.5, 0.8333, 0.3597], ["N", 0.5, 0.3333, 0.3597], ["N", 0.6667, 0.6667, 0.3597], ["N", 0.8333, 1.0, 0.3597], ["N", 0.6667, 0.1667, 0.3597], ["N", 0.8333, 0.5, 0.3597], ["N", 0.0, 0.8333, 0.3597], ["N", 1.0, 0.3333, 0.3597], ["H", 0.3333, 1.0, 0.3382], ["H", 0.1667, 0.1667, 0.3382], ["H", 0.3333, 0.5, 0.3382], ["H", 0.5, 0.8333, 0.3382], ["H", 0.6667, 0.6667, 0.3382], ["H", 0.6667, 0.1667, 0.3382], ["H", 0.8333, 0.5, 0.3382], ["H", 0.0, 0.8333, 0.3382], ["H", 1.0, 0.3333, 0.3382], ["Ga", 0.998, 0.5002, 0.9989], ["Ga", 0.1695, 0.8332, 0.9989], ["Ga", 0.0032, 0.0001, 0.999], ["Ga", 0.1634, 0.3333, 0.9996], ["Ga", 0.3301, 0.6656, 0.9985], ["Ga", 0.3345, 0.1696, 0.999], ["Ga", 0.4997, 0.5011, 0.002], ["Ga", 0.6714, 0.8323, 0.9993], ["Ga", 0.5022, 0.0016, 0.9997], ["Ga", 0.667, 0.3318, 0.0046], ["Ga", 0.8378, 0.6718, 0.002], ["Ga", 0.8354, 0.1683, 0.0002], ["N", 0.1668, 0.6668, 0.0133], ["N", 0.336, 0.0026, 0.0125], ["N", 0.167, 0.1674, 0.0132], ["N", 0.3316, 0.5005, 0.0129], ["N", 0.5011, 0.8326, 0.0121], ["N", 0.4984, 0.3327, 0.0147], ["N", 0.6675, 0.6672, 0.0146], ["N", 0.8365, 0.0011, 0.0128], ["N", 0.6681, 0.1644, 0.0144], ["N", 0.834, 0.5024, 0.0146], ["N", 0.0052, 0.8368, 0.0136], ["N", 0.9991, 0.3345, 0.0137], ["Ga", 0.1667, 0.6667, 0.0543], ["Ga", 0.3336, 0.0005, 0.0542], ["Ga", 0.1667, 0.1667, 0.0544], ["Ga", 0.3325, 0.5002, 0.0545], ["Ga", 0.5, 0.8328, 0.054], ["Ga", 0.4987, 0.3327, 0.0555], ["Ga", 0.6669, 0.667, 0.0553], ["Ga", 0.8342, 0.0001, 0.0543], ["Ga", 0.6669, 0.1653, 0.0554], ["Ga", 0.8347, 0.5011, 0.0554], ["Ga", 0.0015, 0.8345, 0.0548], ["Ga", 0.0001, 0.3339, 0.0546], ["N", 0.0, 0.5, 0.0684], ["N", 0.1667, 0.8333, 0.0684], ["N", 0.0, 0.0, 0.0684], ["N", 0.1667, 0.3333, 0.0684], ["N", 0.3333, 0.6667, 0.0684], ["N", 0.3333, 0.1667, 0.0684], ["N", 0.5, 0.5, 0.0684], ["N", 0.6667, 0.8333, 0.0684], ["N", 0.5, 0.0, 0.0684], ["N", 0.6667, 0.3333, 0.0684], ["N", 0.8333, 0.6667, 0.0684], ["N", 0.8333, 0.1667, 0.0684], ["Ga", 0.0, 0.5, 0.1097], ["Ga", 0.1667, 0.8333, 0.1097], ["Ga", 0.0, 0.0, 0.1097], ["Ga", 0.1667, 0.3333, 0.1097], ["Ga", 0.3333, 0.6667, 0.1097], ["Ga", 0.3333, 0.1667, 0.1097], ["Ga", 0.5, 0.5, 0.1097], ["Ga", 0.6667, 0.8333, 0.1097], ["Ga", 0.5, 0.0, 0.1097], ["Ga", 0.6667, 0.3333, 0.1097], ["Ga", 0.8333, 0.6667, 0.1097], ["Ga", 0.8333, 0.1667, 0.1097], ["N", 0.1667, 0.6667, 0.1233], ["N", 0.3333, 1.0, 0.1233], ["N", 0.1667, 0.1667, 0.1233], ["N", 0.3333, 0.5, 0.1233], ["N", 0.5, 0.8333, 0.1233], ["N", 0.5, 0.3333, 0.1233], ["N", 0.6667, 0.6667, 0.1233], ["N", 0.8333, 1.0, 0.1233], ["N", 0.6667, 0.1667, 0.1233], ["N", 0.8333, 0.5, 0.1233], ["N", 0.0, 0.8333, 0.1233], ["N", 1.0, 0.3333, 0.1233], ["Ga", 0.1667, 0.6667, 0.1646], ["Ga", 0.3333, 1.0, 0.1646], ["Ga", 0.1667, 0.1667, 0.1646], ["Ga", 0.3333, 0.5, 0.1646], ["Ga", 0.5, 0.8333, 0.1646], ["Ga", 0.5, 0.3333, 0.1646], ["Ga", 0.6667, 0.6667, 0.1646], ["Ga", 0.8333, 1.0, 0.1646], ["Ga", 0.6667, 0.1667, 0.1646], ["Ga", 0.8333, 0.5, 0.1646], ["Ga", 0.0, 0.8333, 0.1646], ["Ga", 1.0, 0.3333, 0.1646], ["N", 0.0, 0.5, 0.1781], ["N", 0.1667, 0.8333, 0.1781], ["N", 0.0, 0.0, 0.1781], ["N", 0.1667, 0.3333, 0.1781], ["N", 0.3333, 0.6667, 0.1781], ["N", 0.3333, 0.1667, 0.1781], ["N", 0.5, 0.5, 0.1781], ["N", 0.6667, 0.8333, 0.1781], ["N", 0.5, 0.0, 0.1781], ["N", 0.6667, 0.3333, 0.1781], ["N", 0.8333, 0.6667, 0.1781], ["N", 0.8333, 0.1667, 0.1781], ["Ga", 0.0, 0.5, 0.2195], ["Ga", 0.1667, 0.8333, 0.2195], ["Ga", 0.0, 0.0, 0.2195], ["Ga", 0.1667, 0.3333, 0.2195], ["Ga", 0.3333, 0.6667, 0.2195], ["Ga", 0.3333, 0.1667, 0.2195], ["Ga", 0.5, 0.5, 0.2195], ["Ga", 0.6667, 0.8333, 0.2195], ["Ga", 0.5, 0.0, 0.2195], ["Ga", 0.6667, 0.3333, 0.2195], ["Ga", 0.8333, 0.6667, 0.2195], ["Ga", 0.8333, 0.1667, 0.2195], ["N", 0.1667, 0.6667, 0.233], ["N", 0.3333, 1.0, 0.233], ["N", 0.1667, 0.1667, 0.233], ["N", 0.3333, 0.5, 0.233], ["N", 0.5, 0.8333, 0.233], ["N", 0.5, 0.3333, 0.233], ["N", 0.6667, 0.6667, 0.233], ["N", 0.8333, 1.0, 0.233], ["N", 0.6667, 0.1667, 0.233], ["N", 0.8333, 0.5, 0.233], ["N", 0.0, 0.8333, 0.233], ["N", 1.0, 0.3333, 0.233], ["H", 0.3333, 1.0, 0.2545], ["H", 0.1667, 0.1667, 0.2545], ["H", 0.3333, 0.5, 0.2545], ["H", 0.5, 0.8333, 0.2545], ["H", 0.6667, 0.6667, 0.2545], ["H", 0.6667, 0.1667, 0.2545], ["H", 0.8333, 0.5, 0.2545], ["H", 0.0, 0.8333, 0.2545], ["H", 1.0, 0.3333, 0.2545], ["O", 0.685, 0.7263, 0.8968], ["O", 0.1541, 0.3264, 0.9607], ["O", 0.9732, 0.6695, 0.6867], ["O", 0.6863, 0.0478, 0.8642], ["O", 0.9932, 0.1363, 0.6822], ["O", 0.4698, 0.6534, 0.6768], ["O", 0.3183, 0.1589, 0.7921], ["Ga", 0.4578, 0.1702, 0.7675], ["In", 0.1952, 0.0042, 0.9355], ["O", 0.8423, 0.993, 0.9112], ["In", 0.3408, 0.499, 0.8205], ["O", 0.1814, 0.0287, 0.8483], ["Ga", 0.7688, 0.4113, 0.8964], ["O", 0.3371, 0.0308, 0.9024], ["O", 0.6096, 0.6301, 0.7302], ["O", 0.826, 0.1379, 0.6317], ["Ga", 0.3446, 0.1734, 0.8321], ["O", 0.0024, 0.5613, 0.783], ["O", 0.6689, 0.4439, 0.8678], ["In", 0.1728, 0.8686, 0.8777], ["In", 0.4343, 0.6448, 0.7188], ["Ga", 0.0315, 0.4995, 0.863], ["In", 0.972, 0.295, 0.7028], ["In", 0.9855, 0.9874, 0.8317], ["O", 0.9913, 0.997, 0.6329], ["In", 0.3289, 0.0391, 0.7063], ["O", 0.4556, 0.26, 0.7322], ["In", 0.6662, 0.1496, 0.6536], ["O", 0.3581, 0.8913, 0.8574], ["O", 0.8346, 0.8339, 0.6802], ["O", 0.8324, 0.6645, 0.6328], ["O", 0.686, 0.9987, 0.6783], ["O", 0.1437, 0.0074, 0.6866], ["O", 0.1659, 0.8438, 0.6315], ["Ga", 0.3774, 0.7447, 0.8781], ["In", 0.1959, 0.3, 0.8738], ["Ga", 0.5934, 0.5364, 0.89], ["In", 0.1337, 0.6581, 0.7059], ["Ga", 0.682, 0.3571, 0.8345], ["O", 0.5299, 0.849, 0.7332], ["O", 0.4062, 0.4469, 0.8991], ["O", 0.8224, 0.6658, 0.963], ["In", 0.3021, 0.7743, 0.8215], ["O", 0.2225, 0.708, 0.8983], ["O", 0.5291, 0.6305, 0.7988], ["Ga", 0.1806, 0.19, 0.7758], ["In", 0.6266, 0.853, 0.814], ["O", 0.5087, 0.4875, 0.9629], ["Ga", 0.6783, 0.0001, 0.7165], ["O", 0.8507, 0.3462, 0.8468], ["O", 0.3268, 0.6737, 0.9589], ["O", 0.4942, 0.4985, 0.6322], ["O", 0.5086, 0.1692, 0.6815], ["In", 0.7927, 0.4583, 0.7718], ["In", 0.8099, 0.6648, 0.7166], ["Ga", 0.8251, 0.9912, 0.6544], ["O", 0.0824, 0.6749, 0.8441], ["O", 0.2478, 0.5989, 0.8014], ["O", 0.1822, 0.4738, 0.8602], ["O", 0.1586, 0.1975, 0.912], ["In", 0.9833, 0.1544, 0.9377], ["O", 0.5337, 0.0168, 0.9601], ["O", 0.9736, 0.8645, 0.7347], ["O", 0.1693, 0.1611, 0.736], ["In", 0.8528, 0.1184, 0.7685], ["O", 0.1471, 0.4892, 0.69], ["In", 0.1308, 0.6485, 0.9374], ["O", 0.4993, 0.0025, 0.6297], ["O", 0.6731, 0.2251, 0.909], ["O", 0.9935, 0.8262, 0.8062], ["In", 0.3365, 0.8379, 0.6489], ["O", 0.0036, 0.5079, 0.6323], ["Ga", 0.0064, 0.0195, 0.713], ["O", 0.6649, 0.3283, 0.9653], ["O", 0.6176, 0.2804, 0.7862], ["In", 0.1636, 0.1672, 0.6551], ["In", 0.2924, 0.5021, 0.6565], ["Ga", 0.6375, 0.6671, 0.7682], ["O", 0.6782, 0.8234, 0.9605], ["O", 0.0037, 0.0526, 0.7864], ["O", 0.8299, 0.1763, 0.9605], ["O", 0.4625, 0.8882, 0.7929], ["O", 0.3287, 0.1781, 0.9599], ["O", 0.0015, 0.1695, 0.8507], ["In", 0.5135, 0.8293, 0.9429], ["In", 0.652, 0.6682, 0.6571], ["O", 0.53, 0.8623, 0.9002], ["In", 0.6586, 0.2972, 0.7127], ["O", 0.3308, 0.1748, 0.6322], ["O", 0.3003, 0.8464, 0.6908], ["O", 0.675, 0.1427, 0.7361], ["O", 0.692, 0.8387, 0.6315], ["Ga", 0.9195, 0.8552, 0.7727], ["O", 0.6657, 0.3262, 0.632], ["O", 0.7759, 0.8764, 0.8452], ["O", 0.1938, 0.3454, 0.7907], ["O", 0.0038, 0.9932, 0.9593], ["O", 0.0324, 0.8474, 0.9097], ["O", 0.3431, 0.3342, 0.8423], ["O", 0.7985, 0.6548, 0.7658], ["O", 0.9567, 0.4943, 0.8978], ["O", 0.9851, 0.4989, 0.9611], ["Ga", 0.9662, 0.6498, 0.813], ["O", 0.3247, 0.667, 0.6299], ["O", 0.8152, 0.48, 0.7286], ["O", 0.7671, 0.0899, 0.8075], ["O", 0.7789, 0.5187, 0.8149], ["O", 0.9779, 0.317, 0.7469], ["O", 0.6975, 0.5031, 0.9172], ["O", 0.3288, 0.3293, 0.6822], ["Ga", 0.8377, 0.171, 0.8424], ["In", 0.5201, 0.0746, 0.8801], ["In", 0.0049, 0.8319, 0.6568], ["Ga", 0.6782, 0.1874, 0.9466], ["Ga", 0.327, 0.3212, 0.7214], ["In", 0.8409, 0.8158, 0.9311], ["O", 0.3615, 0.9968, 0.7485], ["O", 0.8133, 0.3137, 0.6819], ["Ga", 0.3997, 0.8558, 0.7563], ["In", 0.8469, 0.4954, 0.656], ["O", 0.3098, 0.4586, 0.7382], ["O", 0.8559, 0.0402, 0.7287], ["In", 0.4972, 0.3315, 0.6555], ["O", 0.2527, 0.6807, 0.742], ["O", 0.5146, 0.1896, 0.8425], ["O", 0.6724, 0.4972, 0.6793], ["O", 0.1704, 0.332, 0.6318], ["Ga", 0.6751, 0.4933, 0.9541], ["Ga", 0.7158, 0.9044, 0.8818], ["O", 0.1787, 0.8357, 0.9601], ["In", 0.3299, 0.3495, 0.9384], ["O", 0.4444, 0.7097, 0.8452], ["O", 0.747, 0.861, 0.7769], ["In", 0.1449, 0.4836, 0.7671]]}, "definitions": "The barrier for holes is the channel's valence edge less the insulator's, and that for electrons is the insulator's conduction edge less the channel's. By our own rule, the glass's valence edge passes over one filled level for every 20 anions, which in oxides usually puts it 0.2 to 0.7 eV under the highest, and with nitrogen can put it further. Its conduction edge passes over up to as many empty levels that are spread over fewer than ten atoms.", "run_times": ["r²SCAN and HSE06 on the channel's crystal (4 atoms): 11 s on 16 vCPUs (Intel Xeon).", "melt, quench and vibrations of the glass with PET-MAD, 6 runs (120 atoms): 2,836 to 3,031 s each on 4 vCPUs (AMD EPYC).", "r²SCAN relaxation of the glass in the DFT code, 6 runs (120 atoms): 208 to 765 s each on 16 vCPUs (Intel Xeon).", "levels of the glass in the DFT code, once with HSE06 and twice with dielectric-dependent PBE0, 6 runs (120 atoms): 506 to 1,258 s each on 16 vCPUs (Intel Xeon).", "melt and quench of the insulator on the channel with PET-MAD, 10 runs (302 atoms): 1,080 to 1,969 s each on 16 vCPUs (AMD EPYC).", "r²SCAN relaxation of the stack in the DFT code, 10 runs (392 atoms): 511 to 1,556 s each on 16 vCPUs (Intel Xeon)."]}